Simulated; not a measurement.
{"formula": "Sr2Pd3Bi5", "space_group": "Cmc2_1", "property": "orbital make-up of the electronic states", "method": {"name": "r²SCAN+rVV10, with Löwdin's projections of the states", "program": "our DFT code", "known_error": "In our tests on 61 crystals, our DFT code and VASP agreed within 0.05 eV on a centre and 1 point on a share nine times in ten, but another choice of orbitals often changes a share by 10 to 60% of itself, and typically moves a centre by 0.1 eV, or by 0.3 for an early metal's d and 0.7 for a metal's p."}, "notes": ["Our DFT code projects the states on free atoms' orbitals, made orthogonal by Löwdin's method, and our own script averages over energy, so counts and shares are approximate.", "A shell's centre is the mean energy of the middle 80% of its filled states, over all its element's atoms, and its marks are the means around their 10% and 90% points. Its count includes its share of the bonds, so a formally empty shell has one too.", "Energies are from the Fermi level, and states are counted down to −12 eV, or −17 for Bi 6s and Bi 6p. A shell may have gaps between its marks, so its centre is a mean and needn't be a level. Weight in a distant band can pull a mark far out, and the centre too.", "Densities of states are of both spins, and are converged to about 5%, except beside narrow peaks and in dips. Those at the Fermi level are averaged over about 0.1 eV, so beside a steep edge they take in its tail.", "The rest of the states lies in shells that aren't named, such as most elements' outer s, or in no orbital, as between the atoms. Most metals' empty p shells aren't projected on, so their neighbours' counts and shares take in part of that weight.", "The empty d shell of Sr is projected on for the shares, and not for the counts.", "The d shell of Sr is wide enough to take in part of the neighbours' states, so its weight at the Fermi level can be too high.", "These states are calculated without spin–orbit coupling, which would split Bi 6p."], "values": {"filled_shells": {"Pd 4d": {"electrons_per_atom": 9.4, "centre_eV": -3.13, "lower_mark_eV": -4.3, "upper_mark_eV": -1.9}, "Bi 6s": {"electrons_per_atom": 1.8, "centre_eV": -11.14, "lower_mark_eV": -12.4, "upper_mark_eV": -5.7}, "Bi 6p": {"electrons_per_atom": 3.5, "centre_eV": -3.06, "lower_mark_eV": -5.3, "upper_mark_eV": -0.7}}, "states_at_the_fermi_level_per_eV_per_atom": 0.35, "mean_states_per_eV_per_atom_in_ranges_from_the_fermi_level": {"−1.5 to 0 eV": 0.45, "−0.3 to 0 eV": 0.4, "0 to 0.3 eV": 0.43, "0 to 1.5 eV": 0.44}, "shares_at_the_fermi_level_percent": {"Bi 6p": 57, "Pd 4d": 16, "Sr 4d": 13, "Bi 6s": 6, "the rest": 8}, "states_at_the_fermi_level_per_eV_per_atom_of_its_element": {"Sr 4d": 0.23, "Pd 4d": 0.18, "Bi 6s": 0.043, "Bi 6p": 0.39}}, "structure": {"cell": {"a": 4.728, "b": 27.674, "c": 7.907}, "sites": [["Sr", "4a", 0, 0.0231, 0], ["Sr", "4a", 0, 0.3289, 0.0216], ["Pd", "4a", 0, 0.106, 0.7335], ["Pd", "4a", 0, 0.2726, 0.5275], ["Pd", "4a", 0, 0.4498, 0.7898], ["Bi", "4a", 0, 0.097, 0.3639], ["Bi", "4a", 0, 0.2053, 0.8163], ["Bi", "4a", 0, 0.2112, 0.2328], ["Bi", "4a", 0, 0.3799, 0.4972], ["Bi", "4a", 0, 0.4523, 0.1736]], "relaxed_in": "r²SCAN+rVV10", "starting_structure": "a calculated one from the Alexandria database"}, "ground_state": {"method": "r²SCAN+rVV10", "program": "our DFT code", "energy_above_hull_meV_per_atom": 39, "magnetic_order": "none"}, "notes_on_the_results": {"notes": ["Within 1.5 eV of the Fermi level the density of states, per eV and atom and averaged over about 0.1 eV, is highest (0.62) at −0.80 eV. Within 1.5 eV of the Fermi level it is lowest (0.34) at −0.05 eV."]}, "run_times": {"this_property": ["Our DFT code, r²SCAN+rVV10 single point with density of states, 2 runs (20 atoms, 320 k-points, 1,764-point k-mesh for the density of states): 12 to 13 min each on 16 vCPUs (Intel Xeon).", "Of these, the runs added for the analysis of the shells (methods run: r²SCAN+rVV10) used 3.4 vCPU-hours.", "Of these, the runs added for the analysis of the Fermi level (methods run: r²SCAN+rVV10) used 3.2 vCPU-hours.", "A calculation may also rest on runs that weren't added for it."]}}